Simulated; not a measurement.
{"formula": "C6H4Cu2N2S2", "space_group": "Ama2", "property": "effective masses", "method": {"name": "r²SCAN+rVV10 without spin–orbit coupling or phonons, as the bare bands' conductivity masses, averaged over each edge's carriers at 300 K", "program": "The DFT code and BoltzTraP2 26.3.1", "known_error": "In our tests against HSE06 with spin–orbit coupling, r²SCAN's mean masses were 8% off for the electrons of 12 semiconductors and 13% off for the holes of nine, which were mostly too light."}, "notes": ["A carrier's mass is the harmonic mean over directions.", "The distance to the next band is the least at one k-point, among the states within 0.1 eV of the edge.", "Coordinates of k are in the reciprocal axes of the conventional cell.", "The remaining notes are on the crystal's structure and ground state.", "r²SCAN+rVV10 puts Cu's and Ag's filled d levels too high, so such a compound's gap is typically 0.6 to 1.1 eV too narrow, and can close."], "values": {"electron_mass_mₑ": 1.5, "electron_masses_by_direction_mₑ": {"along c": 0.87, "along a": 2.3, "along b": 2.7}, "electron_density_of_states_mass_mₑ": 1.8, "effective_density_of_conduction_states_at_300_K_per_cm3": 6e+19, "conduction_bottom_at": "zone-boundary point k = (0, 0, 1)", "distance_to_the_next_conduction_band_eV": 0.03, "hole_mass_mₑ": 1.2, "hole_masses_by_direction_mₑ": {"along a": 0.62, "along b": 1.8, "along c": 3.3}, "hole_density_of_states_mass_mₑ": 2.0, "effective_density_of_valence_states_at_300_K_per_cm3": 7.2e+19, "valence_top_at": "near k = (0, 0, 0.73)", "distance_to_the_next_valence_band_eV": 0.48}, "structure": {"cell": {"a": 7.119, "b": 8.472, "c": 12.84}, "sites": [["Cu", "4a", 0, 0, 0], ["Cu", "4b", 0.25, 0.1374, 0.4354], ["C", "4a", 0, 0, 0.237], ["C", "4b", 0.25, 0.1219, 0.7639], ["C", "4b", 0.25, 0.1662, 0.6605], ["C", "4b", 0.25, 0.353, 0.207], ["C", "4b", 0.25, 0.4077, 0.1056], ["C", "4b", 0.25, 0.4616, 0.2884], ["N", "4a", 0, 0, 0.1456], ["N", "4b", 0.25, 0.0621, 0.5814], ["H", "4b", 0.25, 0.2115, 0.8241], ["H", "4b", 0.25, 0.2274, 0.222], ["H", "4b", 0.25, 0.2896, 0.6391], ["H", "4b", 0.25, 0.3257, 0.0405], ["S", "4a", 0, 0, 0.3645], ["S", "4b", 0.25, 0.4006, 0.4202]], "relaxed_in": "r²SCAN+rVV10", "starting_structure": "a measured one from the Crystallography Open Database"}, "ground_state": {"method": "r²SCAN+rVV10", "program": "dft", "energy_above_hull_meV_per_atom": 237, "magnetic_order": "none"}, "notes_on_the_results": {"notes": ["The valence band comes within 0.02 eV of its top at the zone-boundary point k = (0, 0, 1) too."]}, "run_times": {"this_property": ["r²SCAN+rVV10 single point with band energies, 5 runs (32 atoms, 36 k-points): from 15 s (bands at 32 k-points) to 55 s (bands at 320 k-points) on 16 vCPUs (AMD EPYC), summing to 3.1 min.", "r²SCAN+rVV10 single point with band energies (32 atoms, 36 k-points, bands at 1 k-point): 24 s on 4 vCPUs (AMD EPYC).", "BoltzTraP2, band interpolation and Boltzmann transport (32 atoms, 3 bands, 361 irreducible k-points): 4 s on 4 vCPUs (Intel Xeon).", "Together these used 52 vCPU-minutes."]}}